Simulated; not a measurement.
{"formula": "RbCuCl3", "space_group": "P6_3/mmc", "property": "phonon spectrum", "method": {"name": "harmonic phonons by finite displacements in r²SCAN+rVV10", "program": "Our DFT code for the forces and phonopy 4.13 for the interpolation, with our own scripts for the force constants and sums", "known_error": "In our tests of r²SCAN, 11 of 136 crystals with a measured structure had an imaginary mode, and in 7 crystals whose lowest mode was at 20i to 73i cm⁻¹, VASP's lay within 9 cm⁻¹ of it."}, "notes": ["The force constants are from frozen waves at 4 distinct wavevectors, on a superlattice that is at least 11 Å across.", "The electrons are smeared by 0.15 eV, which weakens any anomaly that comes from the Fermi surface.", "The zone's boundary is listed only where a wave doubles the cell.", "The k-points can move a metal's low modes far: in our tests a denser mesh raised one by half in one metal, and made a large imaginary one real in another.", "The spectrum is that of this magnetic state, and weak moments that the real metal lacks could hide an instability.", "The dispersion's lines are in the reciprocal axes of the conventional cell, and run from Γ up to the wave that doubles the primitive cell. A point with * is interpolated, which is least sure for the lowest branches, and can make a real mode imaginary.", "A negative frequency is an imaginary one.", "The remaining notes are on the crystal's structure and ground state.", "Without a U, r²SCAN+rVV10 can turn an insulating oxide or halide with moments into a metal.", "r²SCAN+rVV10 can give a metal moments that are too large, or that the real one lacks, and can choose the wrong order."], "caution": "Some of these results are doubtful; see the notes after them.", "values": {"has_imaginary_modes": true, "most_imaginary_frequency_cm-1": -268, "most_imaginary_at": "M", "highest_frequency_cm-1": 268, "optical_frequencies_at_gamma_cm-1": [-221, -221, -55, -55, 56, 60, 70, 76, 76, 80, 80, 114, 114, 131, 155, 156, 162, 162, 162, 162, 194, 194, 202, 233, 233, 264, 268], "frequencies_at_zone_boundary_cm-1": {"M": [-268, -207, 14, 25, 44, 52, 55, 56, 69, 72, 78, 81, 91, 114, 114, 117, 138, 145, 155, 155, 156, 164, 166, 195, 197, 199, 231, 238, 241, 257], "A": [-128, -128, -128, -128, 54, 54, 54, 54, 56, 56, 88, 88, 88, 88, 106, 106, 116, 116, 164, 164, 164, 164, 174, 174, 214, 214, 214, 214, 262, 262], "L": [-127, -127, -86, -86, 54, 54, 59, 59, 72, 72, 86, 86, 93, 93, 114, 114, 116, 116, 161, 161, 169, 169, 170, 170, 211, 211, 222, 222, 244, 244]}, "dispersion_cm-1": {"(ζ, 0, 0)": {"ζ = 0": [-221, -221, -55, -55, 0, 0, 0, 56, 60, 70, 76, 76, 80, 80, 114, 114, 131, 155, 156, 162, 162, 162, 162, 194, 194, 202, 233, 233, 264, 268], "ζ = 1/4*": [-246, -215, -40, 20, 32, 41, 55, 56, 58, 64, 78, 80, 84, 89, 114, 114, 134, 150, 156, 159, 160, 163, 164, 194, 195, 203, 232, 234, 256, 263], "ζ = 1/2": [-268, -207, 14, 25, 44, 52, 55, 56, 69, 72, 78, 81, 91, 114, 114, 117, 138, 145, 155, 155, 156, 164, 166, 195, 197, 199, 231, 238, 241, 257]}, "(ζ, ζ, 0)": {"ζ = 0": [-221, -221, -55, -55, 0, 0, 0, 56, 60, 70, 76, 76, 80, 80, 114, 114, 131, 155, 156, 162, 162, 162, 162, 194, 194, 202, 233, 233, 264, 268], "ζ = 1/3*": [-243, -243, 27, 53, 53, 54, 54, 56, 75, 79, 79, 91, 92, 92, 114, 114, 138, 145, 155, 159, 159, 161, 161, 198, 198, 199, 235, 240, 245, 245], "ζ = 1/2": [-268, -207, 14, 25, 44, 52, 55, 56, 69, 72, 78, 81, 91, 114, 114, 117, 138, 145, 155, 155, 156, 164, 166, 195, 197, 199, 231, 238, 241, 257]}, "(0, 0, ζ)": {"ζ = 0": [-221, -221, -55, -55, 0, 0, 0, 56, 60, 70, 76, 76, 80, 80, 114, 114, 131, 155, 156, 162, 162, 162, 162, 194, 194, 202, 233, 233, 264, 268], "ζ = 1/4*": [-183, -183, -95, -95, -21, -21, 49, 57, 66, 66, 74, 74, 74, 83, 124, 124, 124, 145, 149, 149, 160, 163, 163, 194, 211, 211, 224, 224, 263, 266], "ζ = 1/2": [-128, -128, -128, -128, 54, 54, 54, 54, 56, 56, 88, 88, 88, 88, 106, 106, 116, 116, 164, 164, 164, 164, 174, 174, 214, 214, 214, 214, 262, 262]}}, "density_of_states": {"bin_width_cm-1": 20, "percent_of_modes": [1, 3, 11, 14, 6, 6, 7, 11, 9, 3, 7, 6, 6, 1], "percent_imaginary": 12.0}, "mean_frequency_cm-1": null, "zero_point_energy_meV_per_atom": null, "vibrational_entropy_J_per_K_mol_atoms": null, "isochoric_heat_capacity_J_per_K_mol_atoms": null}, "structure": {"cell": {"a": 6.862, "c": 5.815}, "sites": [["Rb", "2c", "1/3", "2/3", 0.25], ["Cu", "2a", 0, 0, 0], ["Cl", "6h", 0.8374, 0.6748, 0.25]], "relaxed_in": "r²SCAN+rVV10", "starting_structure": "a calculated one from the Materials Project"}, "ground_state": {"method": "r²SCAN+rVV10", "program": "our DFT code", "energy_above_hull_meV_per_atom": 45, "magnetic_order": "ferromagnetic", "kind_of_order_is_decided_in_this_method": false}, "notes_on_the_results": {"notes": ["The imaginary modes weren't calculated again with more k-points, although too few can make one where the bands are steep.", "There are imaginary modes at 4 of the 4 wavevectors that were calculated. The lowest calculated mode is 268i cm⁻¹ at M. It has 100% of its kinetic energy on Cl, and moves the atoms mostly along c. Cl moves furthest. So in r²SCAN the crystal would distort at 0 K, but that functional can invent such a mode in a magnetic metal. In our test it gave a stable ferromagnet (hcp Co) a mode of about 250i cm⁻¹ in two codes, where PBEsol has a real one at 266 cm⁻¹. But 12% of the modes in its spectrum are imaginary, against 1% in that test.", "The sums over the modes don't count as values, since they need every mode to be real. With every imaginary mode, which is 12.0% of all, taken as a real one of the same size, the sums over the zone give a mean frequency of 134 cm⁻¹, a zero-point energy of 25.0 meV per atom, and at 298 K an entropy of 40.2 and a heat capacity of 23.9 J/(K·mol of atoms).", "It's calculated as a metal, without LO–TO splitting, so if the real crystal has a gap, the top of each band of modes may be too low.", "The forces are those of its calculated ferromagnetic order at 0 K.", "The remaining notes are on the crystal's structure and ground state.", "The crystal lies 45 meV per atom above another structure of this formula, one from the Materials Project in space group I4/mcm.", "Another structure of this formula, one from the Materials Project in space group C2/c, lies 30 meV per atom below the crystal.", "The magnetic order is undecided, since the lowest states are too close to rank with confidence.", "The Cu ions lie on a symmetry axis and, by a rough count from the net moment, may have their d level partly filled. Uniform strains that split it led to no clearly lower state, but no run started from a Jahn–Teller distortion that alternates from ion to ion. So r²SCAN+rVV10 could have missed a gap that needs such a distortion, or an order of the orbitals or charges."]}, "run_times": {"this_property": ["Our DFT code, r²SCAN+rVV10 single point, 20 runs (spin-polarised): from 23 s (10 atoms, 384 k-points) to 3.4 min (20 atoms, 192 k-points) on 16 vCPUs (Intel Xeon), summing to 41 min.", "phonopy, phonon spectrum and thermal properties from given force constants (10 atoms): 1 s on 4 vCPUs (Intel Xeon).", "phonopy, phonon density of states from given force constants (10 atoms): 1 s on 4 vCPUs (Intel Xeon).", "phonopy, phonon dispersion from given force constants (10 atoms): 1 s on 4 vCPUs (Intel Xeon).", "Together these used 11 vCPU-hours."]}}